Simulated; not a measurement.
{"formula": "LaAu2Sn3", "space_group": "C2/m", "property": "Mössbauer parameters", "of": {"nucleus": "197Au"}, "method": {"name": "r²SCAN", "program": "dft", "known_error": "Those of linear gold(I) were 11 to 38% too small, and those of square-planar gold(III) up to 1.9 mm/s off, most of all where the measured one is near zero."}, "notes": ["Spin–orbit coupling is left out, which can move the gradients at and beside Au and Sn. In our tests it moved some heavy elements' by next to nothing, and Bi's in Bi₂Se₃ by over half.", "Where the asymmetry is near 1, the signs and Vzz's axis say little.", "The line was fitted to shifts from −1.47 to +2.45 mm/s, so one outside that range may be further off.", "The remaining notes are on the crystal's structure and ground state.", "r²SCAN puts grey tin, the reference for Sn, about 0.1 eV per atom too far below white tin, the metal (against the real difference in Mehl et al., arXiv:2010.07168). So a metal's formation energy can be about 0.1 eV too high for each Sn atom, as our fit to measured intermetallics also finds, with a wide scatter. That changes its energy above the hull only where elemental Sn is a competing phase."], "structure": {"cell": {"a": 16.054, "b": 4.859, "c": 9.046, "beta": 120.67}, "sites": [["La", "4i", 0.1372, 0, 0.1784], ["Au", "4i", 0.1862, 0, 0.6114], ["Au", "4i", 0.4807, 0, 0.1386], ["Sn", "4i", 0.0343, 0, 0.6959], ["Sn", "4i", 0.281, 0, 0.9637], ["Sn", "4i", 0.3506, 0, 0.5489]], "relaxed_in": "r²SCAN", "starting_structure": "a calculated one from the Alexandria database"}, "values": {"sites": {"Au1": {"isomer_shift_mm_per_s": null, "quadrupole_splitting_mm_per_s": 1.12, "Vzz_1e21_V_per_m2": 10.4, "asymmetry": 0.29, "Vzz_axis": "at 89° to its shortest bond (to Sn)"}, "Au2": {"isomer_shift_mm_per_s": null, "quadrupole_splitting_mm_per_s": 0.98, "Vzz_1e21_V_per_m2": 8.1, "asymmetry": 0.96, "Vzz_axis": "along b"}}}, "ground_state": {"method": "r²SCAN", "program": "dft", "energy_above_hull_meV_per_atom": 61, "magnetic_order": "none"}, "notes_on_the_results": {"notes": ["The parameters are for atoms at rest. Velocities are for the γ ray of 77.3 keV. The splitting has the sign of eQVzz, for the ground level's tabulated quadrupole moment Q of +547 mb (Stone, IAEA, INDC(NDS)-0833, 2021). A site's number counts its element's sites in the structure's order.", "At Au1 the isomer shift comes out as +2.98 mm/s.", "At Au2 the isomer shift comes out as +3.23 mm/s.", "By Löwdin's projections in the DFT code, Au1's d orbitals hold 9.59 electrons, and dxy + dx²−y² − (dxz + dyz)/2 − dz² is +0.01, with z along the axis of Vzz; Au2's d orbitals hold 9.60 electrons, and dxy + dx²−y² − (dxz + dyz)/2 − dz² is 0.00, with z along the axis of Vzz. These counts move charge from anions to cations, so they compare only between sites with like neighbours, and to about 0.03 electron. A positive imbalance makes Vzz more positive, but uneven p orbitals, which aren't counted, often outweigh it.", "The isomer shift is against a source in Pt, from the density at the nucleus by a straight line that is fitted to the measured shifts of 12 sites. It misses those by nearly a fifth of their range, so the shift isn't given as a value."]}, "run_times": {"this_property": ["r²SCAN single point with electric field gradients (12 atoms, 675 k-points): 35 s on 16 vCPUs (Intel Xeon).", "r²SCAN single point with electric field gradients on a coarser k-mesh as a check (12 atoms, 300 k-points): 1.8 min on 4 vCPUs (Intel Xeon).", "r²SCAN single point (12 atoms, 300 k-points): 23 s on 16 vCPUs (AMD EPYC).", "Together these used 23 vCPU-minutes."]}}